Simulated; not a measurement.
{"formula": "C15H14AuCl2NS2", "space_group": "C2/c", "property": "orbital make-up of the electronic states", "method": {"name": "r²SCAN+rVV10, with Löwdin's projections of the states", "program": "our DFT code", "known_error": "In our tests on 61 crystals, our DFT code and VASP agreed within 0.05 eV on a centre and 1 point on a share nine times in ten, but another choice of orbitals often changes a share by 10 to 60% of itself, and typically moves a centre by 0.1 eV, or by 0.3 for an early metal's d and 0.7 for a metal's p."}, "notes": ["Our DFT code projects the states on free atoms' orbitals, made orthogonal by Löwdin's method, and our own script averages over energy, so counts and shares are approximate.", "A shell's centre is the mean energy of the middle 80% of its filled states, over all its element's atoms, and its marks are the means around their 10% and 90% points. Its count includes its share of the bonds, so a formally empty shell has one too.", "What a shell has below the lowest energy that is counted, as in the 2s bands of N, O and F, is left out, so its count can be short.", "Energies are from the valence-band top, and states are counted down to −12 eV. A shell may have gaps between its marks, so its centre is a mean and needn't be a level. Weight in a distant band can pull a mark far out, and the centre too.", "The shares of the highest filled and the lowest empty state are means over any states that are degenerate with them. Those within 0.3 eV can differ, since a flatter band nearby can outweigh that state.", "The rest of the states lies in shells that aren't named, such as most elements' outer s, or in no orbital, as between the atoms. Most metals' empty p shells aren't projected on, so their neighbours' counts and shares take in part of that weight.", "These states are calculated without spin–orbit coupling, which would split Au 5d.", "The remaining notes are on the crystal's structure and ground state.", "In a crystal of molecules, the gap in r²SCAN+rVV10 was typically 35 to 45% narrower than by G₀W₀ in our tests."], "values": {"filled_shells": {"N 2p": {"electrons_per_atom": 2.8, "centre_eV": -5.08, "lower_mark_eV": -9.0, "upper_mark_eV": -0.5}, "H 1s": {"electrons_per_atom": 0.7, "centre_eV": -5.04, "lower_mark_eV": -8.8, "upper_mark_eV": -2.4}, "Au 5d": {"electrons_per_atom": 9.1, "centre_eV": -4.0, "lower_mark_eV": -5.8, "upper_mark_eV": -1.6}, "C 2p": {"electrons_per_atom": 2.8, "centre_eV": -4.15, "lower_mark_eV": -8.6, "upper_mark_eV": -0.4}, "S 3p": {"electrons_per_atom": 4.1, "centre_eV": -2.84, "lower_mark_eV": -6.6, "upper_mark_eV": -0.4}, "Cl 3p": {"electrons_per_atom": 5.5, "centre_eV": -1.63, "lower_mark_eV": -4.3, "upper_mark_eV": -0.7}}, "shares_within_0.3_eV_of_the_valence_band_top_percent": {"C 2p": 78, "S 3p": 11, "Cl 3p": 5, "Au 5d": 2, "N 2p": 2, "H 1s": 1, "the rest": 1}, "shares_within_0.3_eV_of_the_conduction_band_bottom_percent": {"S 3p": 41, "Au 5d": 27, "Cl 3p": 24, "C 2p": 3, "the rest": 5}, "shares_of_the_highest_filled_state_percent": {"C 2p": 92, "Cl 3p": 3, "S 3p": 2, "Au 5d": 1, "H 1s": 1, "the rest": 1}, "shares_of_the_lowest_empty_state_percent": {"S 3p": 42, "Au 5d": 27, "Cl 3p": 23, "C 2p": 2, "the rest": 5}}, "structure": {"cell": {"a": 17.578, "b": 12.065, "c": 7.8, "beta": 108.9}, "sites": [["N", "4e", 0, 0.2244, 0.25], ["H", "8f", 0.0178, 0.099, 0.4386], ["H", "8f", 0.0788, 0.2162, 0.5145], ["H", "8f", 0.0791, 0.0611, 0.8751], ["H", "8f", 0.1795, 0.2559, 0.3181], ["H", "8f", 0.1928, 0.1538, 0.8165], ["H", "8f", 0.2006, 0.4575, 0.2473], ["H", "8f", 0.2088, 0.3383, 0.7515], ["Au", "4e", 0, 0.5673, 0.25], ["C", "4e", 0, 0.3328, 0.25], ["C", "8f", 0.0551, 0.1601, 0.3994], ["C", "8f", 0.1214, 0.1037, 0.3499], ["C", "8f", 0.1251, 0.0115, 0.8462], ["C", "8f", 0.1818, 0.1661, 0.3155], ["C", "8f", 0.1895, 0.064, 0.8132], ["C", "8f", 0.245, 0.1135, 0.2785], ["C", "8f", 0.2494, 0.0017, 0.7793], ["S", "8f", 0.0726, 0.4151, 0.3967], ["Cl", "8f", 0.0884, 0.2993, 0.9208]], "relaxed_in": "r²SCAN+rVV10", "starting_structure": "a measured one from the Crystallography Open Database"}, "ground_state": {"method": "r²SCAN+rVV10", "program": "our DFT code", "energy_above_hull_meV_per_atom": 177, "magnetic_order": "none"}, "run_times": {"this_property": ["Our DFT code, r²SCAN+rVV10 single point with density of states (70 atoms, 36 k-points, 288-point k-mesh for the density of states): 98 s on 16 vCPUs (AMD EPYC)."]}}